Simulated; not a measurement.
{"material": "amorphous Al₈₀Y₁₂Sc₈ oxide", "family": "amorphous high-κ oxides", "design": {"base": "Al", "second": "Sc", "second_percent": 8, "third": "Y", "third_percent": 12, "fourth": null, "fourth_percent": 0, "nitrogen": 0}, "nominal_atomic_percent": {"Al": 32.0, "O": 60.0, "Sc": 3.2, "Y": 4.8}, "method": "The learned potential PET-MAD-S 1.6 cooled 6 melts of about 100 atoms (starting temperature 2900 to 3500 K) at 64 to 76 K/ps, with its pressure corrected to DFT's, to 45% of their starting temperature, and then to 300 K in a few ps. r²SCAN+rVV10 then relaxed each glass's atoms and volume at 0 K. Springs kept the hot anions from pairing. So fast a quench leaves more disorder than a real glass has, and the composition may really crystallise or unmix. VASP then calculated the cells in r²SCAN+rVV10 at one k-point, without spin. A cell counts as relaxed if no force is over 0.15 eV/Å. A learned potential proposes how the ions follow a strain or a field, and directions in which it slides are pinned. That can leave one cell's modulus a fifth too high. The moduli are Voigt's averages, an upper bound. Neighbours are counted within 1.32 times the cation's usual distance to its three nearest anions, and their means are over the cations. The mean bond length averages each kind of bond's median. The formation energy is from the elements' crystals and molecules, whose runs had their own cutoff and k-meshes, with no correction. The electrons' responses are plain r²SCAN's. The spectrum is of independent electrons on a finer mesh, with the empty bands raised by HSE06's shift. Tauc's line is fitted where α is 30,000 to 200,000 per cm, and no gap is given where it ends well below the cells' lowest transitions. The index is at 633 nm, from ε∞ in a finite field, with that spectrum's dispersion.", "check_against_measurements": {"summary": "Against measurements on dense films and bulk glasses of oxides and oxynitrides, this method's mean error, and its root-mean-square error in a change, were: density 1% low and 5% (45 cases); Young's modulus 18% low and 21% (29 cases); index 1% high and 3% (34 cases); dielectric constant κ 3% low and 37% (76 cases); Tauc gap 13% low and 23% (31 cases, and 1 with no value). Over amorphous materials of all sorts, they were 1% high and 2% for 50 bond lengths, and 1% high and 13% for 53 coordination numbers. No formation energy or thermal conductivity was compared.", "properties": {"density": {"bar": "met", "least_change_taken_as_resolved": "12%"}, "Young's modulus": {"bar": "missed, with an error in a change of 21% (23% among films), against a bar of 11% and 64% for predicting no change", "least_change_taken_as_resolved": "26%"}, "refractive index": {"bar": "missed, with an error in a change of 4.1% among films, against a bar of 3.5% and 19% for predicting no change", "least_change_taken_as_resolved": "7%"}, "dielectric constant κ": {"bar": "missed, with an error in a change of 37% (45% among films), against a bar of 15% and 90% for predicting no change", "least_change_taken_as_resolved": "57%"}, "Tauc gap": {"bar": "missed, with an error in a change of 23%, against a bar of 9% and 39% for predicting no change", "least_change_taken_as_resolved": "26%"}, "mean bond length": {"bar": "missed, with an error in a change of 2.7% among films, against a bar of 2% and 22% for predicting no change", "least_change_taken_as_resolved": "4%"}, "mean coordination number": {"bar": "missed, with an error in a change of 13% (15% among films), against a bar of 10% and 69% for predicting no change", "least_change_taken_as_resolved": "17%"}}}, "density_g_per_cm3": {"mean": 3.588, "standard_error": 0.029, "cells": 6}, "youngs_modulus_gpa": {"mean": 146.812, "standard_error": 3.42, "cells": 6}, "refractive_index": {"mean": 1.763, "standard_error": 0.005, "cells": 4}, "static_dielectric_constant": {"mean": 10.956, "standard_error": 0.313, "cells": 4}, "tauc_gap_ev": {"mean": 5.927, "standard_error": 0.071, "cells": 4}, "mean_coordination": {"mean": 5.017, "standard_error": 0.059, "cells": 6}, "mean_bond_length_angstrom": {"mean": 1.928, "standard_error": 0.008, "cells": 6}, "formation_energy_ev_per_atom": {"mean": -3.351, "standard_error": 0.006, "cells": 6}, "reuss_lower_bound_on_youngs_modulus_gpa": 134.247, "neighbours": {"Al": {"O": {"number": 4.641, "median_distance_angstrom": 1.812}}, "O": {"Al": {"number": 2.475, "median_distance_angstrom": 1.812}, "Sc": {"number": 0.311, "median_distance_angstrom": 2.114}, "Y": {"number": 0.558, "median_distance_angstrom": 2.338}}, "Sc": {"O": {"number": 5.895, "median_distance_angstrom": 2.114}}, "Y": {"O": {"number": 6.931, "median_distance_angstrom": 2.338}}}, "spectrum": {"note": "Near and below the gap it includes the defect states that so fast a quench leaves.", "photon_energy_ev": [4.9, 5.4, 5.9, 6.4, 6.9, 7.4, 7.9, 8.4, 8.9], "epsilon_2": [0.0, 0.004, 0.027, 0.154, 0.423, 0.911, 1.436, 1.779, 2.244]}, "notes_on_the_results": {"remarks": ["HSE06's highest filled and lowest empty levels at Γ, which may be a defect's, lie 5.62, 5.36, 5.17, 5.48 eV apart in the cells. It puts the six levels on each side of the gap 1.32 eV further apart, on average, than r²SCAN does.", "Tauc's line is fitted to the cells' mean r²SCAN spectrum of independent electrons, raised by that much, where α is 30,000 to 200,000 cm⁻¹. α first reaches 10,000 cm⁻¹ at 6.10 eV and 100,000 cm⁻¹ at 7.10 eV.", "The cells' own indices are 1.771, 1.772, 1.752, 1.760, and those cells' mean density is 3.577 g/cm³."]}, "run_times": ["melt and quench on the learned potential PET-MAD-S 1.6 (with VASP's single points, to correct its pressure), 6 runs (100 atoms): 5,912 to 10,667 s each on 4 vCPUs (AMD EPYC).", "r²SCAN+rVV10 relaxation in VASP, 6 runs (100 atoms): 298 to 486 s each on 16 vCPUs (AMD EPYC, Intel Xeon).", "r²SCAN response to a field in VASP, 4 runs (100 atoms): 882 to 1,524 s each on 16 vCPUs (AMD EPYC, Intel Xeon).", "r²SCAN+rVV10 force constants in VASP, 4 runs (100 atoms): 477 to 748 s each on 16 vCPUs (AMD EPYC).", "r²SCAN+rVV10 elastic constants in VASP, 6 runs (100 atoms): 839 to 1,272 s each on 16 vCPUs (AMD EPYC, Intel Xeon).", "HSE06 levels in VASP, 4 runs (100 atoms): 109 to 218 s each on 16 vCPUs (AMD EPYC, Intel Xeon).", "r²SCAN optical spectrum in VASP, 4 runs (100 atoms): 383 to 619 s each on 16 vCPUs (AMD EPYC, Intel Xeon)."]}